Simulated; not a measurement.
{"formula": "Co3Se4", "space_group": "Fd-3m", "property": "altermagnetism and spin splitting", "method": {"name": "r²SCAN", "program": "dft", "known_error": "Its classing of a given order agreed with a second analysis for all 137 antiferromagnets in our tests, so it is as sure as the calculated order and structure."}, "notes": ["These values belong to the calculated collinear order, which may well not be the real one, and another order would have others.", "The remaining notes are on the crystal's structure and ground state.", "r²SCAN's large moments can open a gap in a chalcogenide or pnictide of Fe, Co or Ni that is really a metal, as FeSe is, though a real gap may also be over twice as wide.", "r²SCAN can choose the wrong magnetic order, or give one to a crystal that really has none."], "caution": "The crystal's structure or ground state is in some doubt; see the notes after the results.", "values": {"is_altermagnet": false, "largest_spin_moment_within_a_sphere_μB": 2.04}, "structure": {"origin_choice": 2, "cell": {"a": 9.983}, "sites": [["Co", "8a", 0.125, 0.125, 0.125], ["Co", "16d", 0.5, 0.5, 0.5], ["Se", "32e", 0.2618, 0.2618, 0.2618]], "relaxed_in": "r²SCAN", "starting_structure": "a calculated one from the Materials Project"}, "ground_state": {"method": "r²SCAN", "program": "dft", "energy_above_hull_meV_per_atom": 0, "magnetic_order": "antiferromagnetic", "kind_of_order_is_decided_in_this_method": false}, "notes_on_the_results": {"notes": ["In the calculated order, spins are opposed in all of the Co1–Co1 pairs at 4.32 Å. An element's sites are numbered as they come in the structure. The real crystal's pattern can be another.", "It isn't an altermagnet, since an inversion takes one spin's atoms to the other's, which makes the two spins' bands the same at every k-point. None of the orders that were searched is one.", "The remaining notes are on the crystal's structure and ground state.", "The magnetic order is undecided, since the states that were compared may fill their orbitals differently."]}}